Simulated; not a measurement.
{"formula": "TaSb3S8", "space_group": "R-3m", "property": "band gap", "method": {"name": "HSE06, without phonons or spin–orbit coupling, but for the values that name the coupling", "program": "dft", "known_error": "In our tests HSE06 closed several narrow gaps, of up to 0.3 eV, and an optical one of 0.75 eV. A zero can also be false where the real crystal has a lower symmetry."}, "notes": ["The calculation keeps the crystal's symmetry, so it could miss a gap that needs orbitals or charges to order, or atoms to pair."], "structure": {"cell": {"a": 7.429, "c": 17.785}, "sites": [["Ta", "3a", 0, 0, 0], ["Sb", "9e", 0.5, 0, 0], ["S", "6c", 0, 0, 0.2465], ["S", "18h", 0.1561, 0.8439, 0.0798]], "relaxed_in": "r²SCAN+rVV10", "starting_structure": "a calculated one from the Alexandria database"}, "values": {"band_gap_eV": 0.0, "band_gap_with_spin_orbit_eV": 0.0}, "ground_state": {"method": "r²SCAN+rVV10", "program": "dft", "energy_above_hull_meV_per_atom": 50, "band_gap_eV": 0.0, "band_gap_with_spin_orbit_eV": 0.0, "magnetic_order": "none"}, "notes_on_the_results": {"notes": ["When HSE06 is made self-consistent with spin–orbit coupling, there is still no gap."]}, "run_times": {"this_property": ["HSE06 single point with band energies (12 atoms, 4×4×4 k-mesh, bands at 4 k-points): 75 s on 16 vCPUs (AMD EPYC).", "HSE06 single point (12 atoms, 4×4×4 k-mesh): 40 s on 16 vCPUs (AMD EPYC).", "r²SCAN+SOC single point with band energies (12 atoms, 98 k-points, with a search for the band edges over many further k-points): 11 s on 16 vCPUs (AMD EPYC).", "HSE06+SOC single point with band energies (12 atoms, 4×4×4 k-mesh, bands at 2 k-points): 5.6 min on 32 vCPUs (AMD EPYC).", "r²SCAN single point, 2 runs (12 atoms): 9 s (50 k-points) and 15 s (7×7×7 k-mesh) on 4 vCPUs (AMD EPYC).", "r²SCAN single point with band energies (12 atoms, 196 k-points, bands at 101 k-points): 12 s on 16 vCPUs (AMD EPYC).", "Together these used 3.6 vCPU-hours."]}}